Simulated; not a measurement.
{"formula": "NiReF6", "space_group": "P-1", "property": "magnetic ground state among collinear orders", "method": {"name": "r²SCAN+U+rVV10 (U = 2.4 eV on Ni)", "program": "dft", "known_error": "On oxides and halides with a U in our tests, it told rightly whether a magnet has a net moment or is an antiferromagnet in 158 of 184, missed measured ordered moments by 0.3 μB on average, and gave an order to 10 of 11 that really have none. Its competing phases and elements may have used any of our builds. Put on one zero, their energies agreed within 0.13 meV per atom in nine of ten, but about one magnetic run in fifty ended in another state."}, "notes": ["The moments are spins alone, and a site's is that within a sphere whose radius is about 0.4 of its atom's shortest bond. That holds only a third to three quarters of a 4d or 5d ion's spin.", "The values with spin–orbit coupling rest on a further run, with no atom moved and the spins started along c. All the others leave it out.", "The crystal's structure is within 0.1 Å of space group C2/m.", "With spin–orbit coupling a gap in r²SCAN+U+rVV10 is usually too narrow, so it needn't be nearer the real one than the gap without.", "The magnetic orders were compared without spin–orbit coupling, which is strong on Re, and can change which is lowest."], "caution": "Some of these results are doubtful; see the notes after them.", "structure": {"cell": {"a": 4.715, "b": 4.719, "c": 5.616, "alpha": 95.78, "beta": 96.29, "gamma": 119.88}, "sites": [["Ni", "1a", 0, 0, 0], ["Re", "1b", 0, 0, 0.5], ["F", "2i", 0.0061, 0.3082, 0.2853], ["F", "2i", 0.3087, 0.0065, 0.2875], ["F", "2i", 0.3085, 0.308, 0.7953]], "relaxed_in": "r²SCAN+U+rVV10 (U = 2.4 eV on Ni)", "starting_structure": "a calculated one from the Alexandria database"}, "values": {"magnetic_order": "antiferromagnetic", "kind_of_order_is_decided_in_this_method": true, "net_moment_μB_per_formula_unit": 0.0, "site_moments_μB": {"Ni": [1.73, -1.73], "Re": [1.47, -1.47]}, "with_spin_orbit": {"sizes_of_spin_moments_μB": {"Ni": 1.73, "Re": 1.45}}, "without_it_on_the_same_k_points": {"sizes_of_spin_moments_μB": {"Ni": 1.73, "Re": 1.47}}, "list_of_orders": [{"order": "the ground state's order (spins opposed in all of the Ni–Re pairs at 2.79 Å, half of the Ni–Ni pairs at 4.74 Å and all at 4.77 Å)", "energy_meV_per_magnetic_atom": -6.2}, {"order": "spins opposed in all of the Ni–Re pairs at 2.79 Å, 3/4 of the Ni–Ni pairs at 4.74 Å and half at 4.77 Å", "energy_meV_per_magnetic_atom": -5.7}, {"order": "spins opposed in all of the Ni–Re pairs at 2.79 Å, 1/4 of the Ni–Ni pairs at 4.74 Å and half at 4.77 Å", "energy_meV_per_magnetic_atom": -5.6}, {"order": "Ni opposed to Re (spins opposed in all of the Ni–Re pairs at 2.79 Å, none of the Ni–Ni pairs at 4.74 Å and none at 4.77 Å)", "energy_meV_per_magnetic_atom": -4.9}, {"order": "parallel spins", "energy_meV_per_magnetic_atom": 0}]}, "ground_state": {"method": "r²SCAN+U+rVV10", "program": "dft", "energy_above_hull_meV_per_atom": 200}, "notes_on_the_results": {"notes": ["By their coarse meshes of k-points, the list's energies can be several meV off.", "The crystal's relaxation began in space group C2/m with 8 atoms in the primitive cell, and didn't keep that symmetry.", "The crystal lies 200 meV per atom above another structure of this formula, one built by analogy with a form of NiTcF₆, in space group R-3.", "Spins are opposed in all of the Ni–Re pairs at 2.81 Å. The spins form alternating (1 0 −2) layers, 2.5 Å apart.", "This is the lowest state found from 18 collinear starts. The list's distances and energies, per Ni or Re atom, are from rougher runs with fewer k-points, on the structure to which parallel spins first relaxed. With the two compared states relaxed and with the full k-points, this state lies 7.6 meV per Ni or Re atom below parallel spins. The list leaves out further states, from −5.2 up.", "Parallel spins gain 13.8 meV per Ni or Re atom by a distortion that changes the crystal's symmetry, to which an opposed order led, and the comparison allows for that.", "The crystal has moments on Re, which has no U, and in our tests on such compounds the gap in r²SCAN+U+rVV10 was typically a third of HSE06's."]}}